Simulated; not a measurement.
{"formula": "SrTiO3", "space_group": "Pm-3m", "property": "the electronic and static permittivities, Born charges and optical vibrations at Γ", "method": {"name": "the dielectric response, starting from the crystal as relaxed in revPBE+D3", "program": "our DFT code", "run_in": "revPBE+D3", "as_run": ["Our DFT code calculated the response to a field and the vibrations at Γ by perturbation theory in revPBE+D3, for the relaxed crystal."], "by_quantity": ["birefringence: revPBE+D3, of the electrons alone, at long wavelengths; in size", "refractive index: revPBE+D3, of the electrons alone, at long wavelengths"], "in_general": "Perturbation theory gives the electronic permittivity and, except in most magnets, the Born charges. Where it can't take the ground state's functional, another stands in. Harmonic vibrations give the ions' part. Against measurements, r²SCAN's electronic permittivity was typically 5% off (HSE06's 2%), at worst 31% high or 66% low, and the top frequency 3%. Across 120 crystals, r²SCAN's static permittivity was typically 4% off below 20, and 21% above. Our DFT code gives the electrons' response and force constants. A repeat uses VASP. Our own scripts take slopes where runs give only forces or Berry phases, impose symmetry and sum rules, find the modes, and apply Gonze and Lee's formulas."}, "notes": ["Our DFT code calculated the response to a field and the vibrations at Γ by perturbation theory in revPBE+D3, for the relaxed crystal."], "caution": "Some of these results are doubtful; see the notes after them.", "structure": {"cell": {"a": 3.911}, "sites": [["Sr", "1a", 0, 0, 0], ["Ti", "1b", 0.5, 0.5, 0.5], ["O", "3c", 0, 0.5, 0.5]], "relaxed_in": "revPBE+D3", "starting_structure": "a measured one from the Crystallography Open Database"}, "values": {"electronic_permittivity": 6.21, "static_permittivity": null, "refractive_index": 2.492, "birefringence": 0, "lowest_optical_vibration_at_Γ_in_cm⁻¹": -95, "highest_vibration_at_Γ_without_the_longitudinal_shift_in_cm⁻¹": 531, "highest_vibration_at_Γ_with_the_longitudinal_shift_in_cm⁻¹": 761}, "notes_on_the_results": {"notes": ["Electronic permittivity ε∞, with the ions held: 6.21. Well below the gap and above the vibrations, the mean gives a refractive index of 2.492.", "Born charges in e, as means over directions: Sr +2.56, Ti +7.32, O −3.29 (principal values −5.83, −2.02 and −2.02).", "The static permittivity is too unsure to count as a result. A vibration at Γ is imaginary, at 95i cm⁻¹, so in revPBE+D3 the crystal would distort, unless zero-point motion or heat holds it. The ions' response holds only at a minimum. Moving the atoms along the vibration at 95i cm⁻¹ would lower the space group to P4mm, R3m or Amm2, or further, depending on how its components are combined. From the electrons and the real vibrations alone, the static permittivity would be 8.81.", "Optical vibrations at Γ, without the longitudinal shift, in cm⁻¹: 95i* (×3), 154* (×3), 235 (×3), 531* (×3). Those marked * are infrared-active. The lowest one's kinetic energy is 66% O and 30% Ti, and the highest one's 100% O. With the field that a long polar wave brings, the highest frequency in any direction is 761 cm⁻¹, and that vibration's kinetic energy is 79% O and 19% Ti."], "on_the_method": {"caveats": ["The static permittivity is too unsure to count as a result. A vibration at Γ is imaginary, at 95i cm⁻¹, so in revPBE+D3 the crystal would distort, unless zero-point motion or heat holds it."]}}, "run_times": {"this_calculation": ["Our DFT code, revPBE+D3 DFPT Γ-point phonons, permittivity and Born charges with their ground state (5 atoms, 256 k-points, 256-point k-mesh for the field's response in a reduced basis): 78 s on 4 vCPUs (Intel Xeon)."]}}